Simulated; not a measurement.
{"formula": "LaTaIr2Al", "space_group": "I-4m2", "property": "Bader charges", "method": {"name": "r²SCAN, with Bader's analysis of the density", "program": "our DFT code", "known_error": "In our tests on over 100 crystals, our DFT code's and VASP's mean charges of an element differed by 0.01 e in the median, and by about 0.3 e at most, in perchlorates, where our DFT code's match a calculation with all the electrons."}, "notes": ["A Bader charge is not an oxidation state: in a salt it's usually smaller, and in an alloy it also counts how the atoms share the space.", "Our own script averages the atoms' charges, and gives any maximum of the density on a bond between two like atoms of a non-metal or metalloid to those atoms.", "Electrons between the atoms, as in an electride, count as an atom's unless the density has a maximum there.", "The values leave out spin–orbit coupling."], "caution": "The crystal's structure or ground state is in some doubt; see the notes after the results.", "values": {"mean_charges_e": {"La": 1.57, "Ta": 1.26, "Ir": -2.35, "Al": 1.88}, "mean_basin_volumes_Å3": {"La": 20.8, "Ta": 15.4, "Ir": 28.4, "Al": 6.8}}, "structure": {"cell": {"a": 4.198, "c": 11.322}, "sites": [["La", "2a", 0, 0, 0], ["Ta", "2c", 0, 0.5, 0.25], ["Ir", "4e", 0, 0, 0.3828], ["Al", "2d", 0, 0.5, 0.75]], "relaxed_in": "r²SCAN", "starting_structure": "a calculated one from the Alexandria database"}, "ground_state": {"method": "r²SCAN", "program": "our DFT code", "energy_above_hull_meV_per_atom": 13, "magnetic_order": "none"}, "notes_on_the_results": {"notes": ["The remaining notes are on the crystal's structure and ground state.", "Spin–orbit coupling takes the ground state's density of states at the Fermi level from 1.20 to 0.93 per eV per atom. So large a change may come from a sharp peak, and is then unreliable."]}, "run_times": {"this_property": ["Our DFT code, r²SCAN single point with Bader charges (5 atoms, 864 k-points): 23 s on 4 vCPUs (AMD EPYC)."]}}